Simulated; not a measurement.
{"formula": "Sr3PdSn3Ge2", "space_group": "P-62m", "property": "relaxed structure and formation energy", "method": {"name": "r²SCAN", "program": "dft", "known_error": "On alloys and other crystals with few anions or none in our tests, it missed measured formation enthalpies by 0.05 eV per atom and volumes by 1.5% on average. Its competing phases and elements may have used any of our builds. Put on one zero, their energies agreed within 0.13 meV per atom in nine of ten, but about one magnetic run in fifty ended in another state."}, "notes": ["A learned potential took the relaxation's first steps, and DFT finished it. No distortion of lower symmetry was looked for, except any that an order of spins or orbitals brings, so the crystal may be unstable against one.", "The values with spin–orbit coupling rest on a further run, with no atom moved. All the others leave it out.", "The hull is built from a list of measured and predicted phases of these elements, in the same method. Most of those were relaxed by a learned potential and then loosely by DFT, which in a few left the potential's cell as it was.", "In our tests the cohesive energies of 22 transition metals missed by 0.4 eV per atom on average, and a compound carries its elements' errors in proportion.", "The states at the Fermi level are averaged over about 0.1 eV.", "Our list of phases has no other structure of this formula, so none was compared.", "r²SCAN puts grey tin, the reference for Sn, about 0.1 eV per atom too far below white tin, the metal (against the real difference in Mehl et al., arXiv:2010.07168). So a metal's formation energy can be about 0.1 eV too high for each Sn atom, as our fit to measured intermetallics also finds, with a wide scatter. That changes its energy above the hull only where elemental Sn is a competing phase."], "values": {"formation_energy_eV_per_atom": -0.639, "energy_above_hull_meV_per_atom": 62, "cohesive_energy_eV_per_atom": 3.64, "band_gap_eV": 0.0, "states_at_fermi_level_per_eV_per_atom": 0.35, "unenhanced_sommerfeld_coefficient_mJ_per_K2_per_mol_of_atoms": 0.83, "density_g_per_cm3": 6.14, "volume_Å3_per_atom": 26.18, "magnetic_order": "none", "formation_energy_with_spin_orbit_eV_per_atom": -0.637, "band_gap_with_spin_orbit_eV": 0.0, "states_at_fermi_level_with_spin_orbit_per_eV_per_atom": 0.35, "dimensions_of_bonding": 3, "is_polar": false, "nearest_neighbours_Å": {"Pd–Sn": 2.94, "Sn–Ge": 3.0, "Sr–Pd": 3.16}, "neighbours": {"Sr": "1 Pd at 3.16 Å, 4 Ge at 3.27 Å and 6 Sn (2 at 3.55 and 4 at 3.58 Å)", "Pd": "6 Sn at 2.94 Å and 3 Sr at 3.16 Å", "Sn": "2 Pd at 2.94 Å, 2 Ge at 3.00 Å, 2 Sn at 3.18 Å and 6 Sr (2 at 3.55 and 4 at 3.58 Å)", "Ge": "3 Sn at 3.00 Å and 6 Sr at 3.27 Å"}, "lowest_mixture_of_other_formulas": [{"formula": "Sr2PdGe3", "space_group": "Fmmm", "share_of_atoms": 0.444, "formation_energy_eV_per_atom": -0.753, "structure_is_from": "Alexandria"}, {"formula": "SrSn2", "space_group": "P6_3mc", "share_of_atoms": 0.333, "formation_energy_eV_per_atom": -0.604, "structure_is_by_analogy": true}, {"formula": "SrPdSn2", "space_group": "Cmcm", "share_of_atoms": 0.148, "formation_energy_eV_per_atom": -0.716, "structure_is_by_analogy": true}, {"formula": "SrSn", "space_group": "Cmcm", "share_of_atoms": 0.074, "formation_energy_eV_per_atom": -0.795, "structure_is_from": "the Materials Project"}], "energy_above_that_mixture_meV_per_atom": 62}, "structure": {"cell": {"a": 7.7, "c": 4.589}, "sites": [["Sr", "3f", 0.4107, 0, 0], ["Pd", "1a", 0, 0, 0], ["Sn", "3g", 0.7617, 0, 0.5], ["Ge", "2d", "1/3", "2/3", 0.5]], "relaxed_in": "r²SCAN", "before_relaxation": {"source": "a calculated one from the Alexandria database", "space_group": "P-62m", "cell": {"a": 7.755, "c": 4.606}, "sites": [["Sr", "3f", 0.4111, 0, 0], ["Pd", "1a", 0, 0, 0], ["Sn", "3g", 0.7603, 0, 0.5], ["Ge", "2d", "1/3", "2/3", 0.5]]}}, "notes_on_the_results": {"notes": ["The formation energy is relative to fcc Sr (ferromagnetic in r²SCAN, unlike the real metal; the moments lower that metal by about 8 meV per Sr atom), fcc Pd (ferromagnetic in r²SCAN, unlike the real metal; the moments lower that metal by about 10 meV per Pd atom), grey Sn and diamond Ge.", "No moments survive from a start with parallel spins."]}, "run_times": {"relaxation_and_ground_state": ["The learned potential PET-MAD, first guess at the structure, which DFT may not use (9 atoms): 15 s on 4 vCPUs (AMD EPYC).", "r²SCAN single point, 4 runs (9 atoms): from 14 s (45 k-points, spin-polarised) to 36 s (200 k-points, spin-polarised, light settings) on 4 vCPUs (AMD EPYC), summing to 93 s.", "r²SCAN relaxation (9 atoms, 200 k-points, 5 steps): 23 s on 4 vCPUs (AMD EPYC).", "r²SCAN single point with band energies (9 atoms, 225 k-points, bands at 108 k-points): 14 s on 16 vCPUs (AMD EPYC).", "r²SCAN single point with density of states (9 atoms, 112 k-points, 896-point k-mesh for the density of states): 26 s on 4 vCPUs (AMD EPYC).", "r²SCAN+SOC single point with density of states (9 atoms, 112 k-points, 896-point k-mesh for the density of states): 29 s on 16 vCPUs (AMD EPYC).", "Together these used 22 vCPU-minutes."]}}